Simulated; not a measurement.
{"formula": "Cu2HgO4", "space_group": "I4_1/a", "property": "point defect", "of": {"defect": "Cr on Cu's site"}, "method": {"name": "r²SCAN supercell at one k-point, searched from several starting structures in PBEsol, relaxed in VASP, given its energies by single points in our DFT code, corrected for its size, and set against HSE06's band edges", "program": "VASP 6.6.1 for the supercells' structures, with our DFT code for their energies, our DFT code for the band edges and the permittivity, and pydefect 0.10.1 for the correction", "known_error": "Twenty-nine levels of Ti to Cu, nearly all in tetrahedral semiconductors, were 0.2 eV from measured ones on average, but both in gaps of over 3.5 eV were 0.8 too high; formation energies were 0.5 eV off for Schottky and Frenkel pairs, nearly all in halides, and a like calculation of neutral oxygen vacancies was 0.8 eV off. All those tests but the oxygen vacancies' had VASP's energies for the supercells, and not our DFT code's. The cells weren't relaxed again in our DFT code, which would usually change the energies only slightly. A capture's relaxation and emission peak are more sensitive to that."}, "notes": ["Charges from +3 to +1 were calculated, in a supercell of 84 atoms whose images lie 10.2 Å apart. There, at one mean-value k-point, away from Γ, VASP relaxed 17 defect structures with PBEsol, and then, with r²SCAN, the best at each charge that the defect held. A relaxation stops, often at its first step in the second functional, once it is predicted to gain under 4 meV more in the first or 8 meV in the second, and that gain is counted. One that runs out of steps may have up to 50 meV left. The size correction (after Kumagai and Oba) uses a static permittivity of 14.0 to 18.8 by axis, from our DFT code's perturbation theory with r²SCAN. That functional gives this crystal a direct gap of only 0.51 eV, so the permittivity is a rough one, from a coarse k-mesh that avoids the points of high symmetry."], "caution": "Some of these results are doubtful; see the notes after them.", "values": {"host_band_gap_eV": 1.61, "stable_charges": [3, 2, 1, 0], "further_charges_may_be_stable": true, "transition_levels": [{"charges": "+3/+2", "above_valence_band_eV": 0.17, "below_conduction_band_eV": 1.44}, {"charges": "+2/+1", "above_valence_band_eV": 0.66, "below_conduction_band_eV": 0.95}, {"charges": "+1/0", "above_valence_band_eV": null, "below_conduction_band_eV": null}], "formation_energy_with_fermi_level_at_valence_band_top_eV": {"+3": 0.17, "+2": 0.34, "+1": 0.99, "0": null}, "formation_energy_with_fermi_level_in_mid_gap_eV": 1.79, "growth_for_these_energies": {"chemical_potentials_from_elements_at_0_K_eV": {"Cr": -7.41, "Cu": -1.52}, "in_equilibrium_with": ["solid Cu₃O₄ (structure by analogy)", "solid HgO from the Materials Project", "solid Hg₃CrO₆ from our own calculations"]}, "unpaired_electrons": {"+3": 0, "+2": 1, "+1": 2}, "capture_of_a_carrier": {"charge_before": 2, "captures": "electron", "zero_phonon_line_eV": 0.95, "relaxation_energy_eV": 0.16, "mean_phonon_energy_meV": 56, "huang_rhys_factor": null, "classical_barrier_to_nonradiative_capture_eV": null, "emission_peak_if_radiative_eV": 0.79, "emission_width_at_300_K_eV": 0.25}}, "structure": {"origin_choice": 2, "cell": {"a": 5.762, "c": 9.348}, "sites": [["Cu", "8c", 0, 0, 0], ["Hg", "4b", 0, 0.25, 0.625], ["O", "16f", 0.1367, 0.0211, 0.824]], "relaxed_in": "r²SCAN", "starting_structure": "a calculated one, made by putting other elements into a structure from the Materials Project or the Crystallography Open Database and relaxing it with the learned potential PET-OMat"}, "ground_state": {"method": "r²SCAN", "program": "our DFT code", "energy_above_hull_meV_per_atom": 0, "magnetic_order": "none"}, "notes_on_the_results": {"notes": ["Aligned by the mean electrostatic potential, HSE06's valence-band top lies 0.87 eV below r²SCAN's, and its conduction-band bottom 0.34 eV above r²SCAN's, whose gap is 0.39 eV with the supercell's settings. These values leave out spin–orbit coupling, which narrows the ground state's gap by 0.02 eV. Unless it is said below, a deep level stays put while those edges move, so its depth changes by that edge's shift.", "The formation energies and levels are from single points in our DFT code with r²SCAN, at the same k-point, on the structures that VASP relaxed: the perfect cell's and the defect's at charges of +3, +2 and +1. The elements' energies are our DFT code's too, as the chemical potentials are. The structures, the spins, the orbitals that decide which states count, the band masses and the relaxation that follows a capture are VASP's. So are r²SCAN's own gap and band edges above.", "The level (+1/0) isn't given: a further electron may well be held like the one before it, but this method can't show how deeply. It isn't known whether the defect can turn negative.", "At a charge of +3, it has 5 O at 1.73 to 1.80 Å, where Cu had 4 O at 1.83 Å, and lies 0.3 Å off the site. At a charge of +2, with one unpaired electron and 68% of the atoms' spin on one Cr, it has 6 O at 1.79 to 2.08 Å, where Cu had 4 O at 1.83 Å, and 2 O atoms have moved 0.7 Å towards the defect's site. At a charge of +1, with two unpaired electrons and 79% of the atoms' spin on one Cr, it has 6 O at 1.84 to 2.08 Å, where Cu had 4 O at 1.83 Å, and 2 O atoms have moved 0.7 Å towards the defect's site.", "By these energies the crystal can't form from O₂ at 1000 K and 1 bar (−1.10 eV for O), so the growth that needs the least of that gas is taken, whether or not it is the best.", "At a charge of +2 the defect can capture an electron from the conduction-band bottom, which frees 0.95 eV. The atoms then move, by 1.3 amu^½ Å in mass-weighted distance, and give 0.16 eV to phonons, so the emission peaks at 0.79 eV. Of that relaxation, 0.05 eV is the correction for the cell's size, mostly for the ions' polarisation beyond it. The motion and its forces are only those within the cell. By the forces that set off that motion, the phonons' mean energy is 56 meV. That makes the band 0.22 eV wide at half its height in the cold, and 0.25 eV at 300 K. The classical barrier to capture and the Huang–Rhys factor are too sensitive to the small forces that were left on the initial structure to be given. Any error in HSE06's gap passes into these energies. Stiff modes rule the phonons' mean energy, so a Huang–Rhys factor made from it would be a lower bound. This isn't the light of a transition within Cr's own d or f shells, which wasn't calculated. In our tests in GaN, this method's emission peaks were 0.15 to 0.9 eV too low.", "Where Cr has a partly filled d or f shell, its levels are less sure, since r²SCAN misplaces such a shell. That near the valence-band top, and at so high a charge, (+3/+2) may not lie in the gap at all, given the error of the correction for the cell's size.", "These numbers aren't settled, and are only for information. With the Fermi level at the valence-band top, the formation energy came out at 2.44 eV or less at a charge of 0. A bound isn't a run's energy, but that of the next charge with a weakly bound carrier added.", "The level (+3/+2) lies inside r²SCAN's own valence band, and would leave the gap if it moved with that edge to HSE06's. The level (+2/+1) lies inside r²SCAN's own valence band, and would leave the gap if it moved with that edge to HSE06's. Only the nearest neighbours are listed, so longer bonds may be left out.", "The remaining notes are on the crystal's structure and ground state.", "Learned potentials relaxed some other structures of this formula and put them higher, and DFT didn't calculate them, so one may still be lower.", "In r²SCAN, a gap as narrow as this crystal's is often half the real one, or less."]}, "run_times": {"this_property": ["Our DFT code, r²SCAN single point (14 atoms, 4×4×4 k-mesh): 6 s on 4 vCPUs (Intel Xeon).", "Our DFT code, HSE06 single point with band energies (14 atoms, 5×5×5 k-mesh, bands at 1 k-point): 1.8 min on 16 vCPUs (Intel Xeon).", "Our DFT code, r²SCAN single point with band energies (14 atoms, 5×5×5 k-mesh, bands at 4 k-points): 6 s on 4 vCPUs (Intel Xeon).", "Our DFT code, r²SCAN DFPT permittivity and Born charges with their ground state (14 atoms, 4×4×4 k-mesh): 4.7 min on 16 vCPUs (Intel Xeon).", "Our DFT code, r²SCAN DFPT Γ-point phonons with their ground state (14 atoms, 4×4×4 k-mesh): 16 min on 16 vCPUs (Intel Xeon).", "pydefect, finite-size charge corrections, 22 runs: 2 to 3 s each on 4 vCPUs, summing to 54 s.", "Our DFT code, r²SCAN single point, 4 runs (84 atoms, 1 k-point): from 46 s (charged cell) to 2.8 min (spin-polarised, charged cell) on 4 vCPUs (Intel Xeon), summing to 5.5 min.", "Its runs, timed or not, include those on the perfect crystal, and any on an element, but not those behind its hull of competing phases."]}}